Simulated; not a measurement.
{"formula": "CaSeO3", "space_group": "P2_1/c", "property": "band gap under pressure", "method": {"name": "r²SCAN+rVV10, from cells of slightly less and more volume with the shape and atoms relaxed, at 0 K", "program": "dft", "known_error": "In our tests of r²SCAN on nine mostly stiff crystals without moments, the gap's dE/d ln V was on average 1.0 eV from the measured one and its dE/dP 7 meV per GPa, though a soft crystal's error per GPa can be many times that."}, "notes": ["Its molecules, chains or layers are only weakly bound to one another, so the modulus, and any slope per GPa, is rough.", "The remaining notes are on the crystal's structure and ground state.", "A crystal with this formula and space group has been made, but this one began from another, predicted structure, and needn't have the same arrangement of atoms.", "The gap in r²SCAN+rVV10 is typically 20 to 30% too narrow, by our tests."], "caution": "Some of these results are doubtful; see the notes after them.", "structure": {"cell": {"a": 6.287, "b": 6.371, "c": 8.251, "beta": 101.25}, "sites": [["Ca", "4e", 0.0617, 0.1574, 0.2021], ["Se", "4e", 0.3189, 0.6593, 0.0987], ["O", "4e", 0.0952, 0.6761, 0.5817], ["O", "4e", 0.2399, 0.0254, 0.7241], ["O", "4e", 0.2611, 0.5565, 0.9071]], "relaxed_in": "r²SCAN+rVV10", "starting_structure": "a calculated one from the Alexandria database"}, "values": {"gap_slope_with_pressure_meV_per_GPa": -27.2, "gap_slope_with_log_volume_eV": 0.63, "least_direct_gap_slope_with_log_volume_eV": 1.35, "hydrostatic_bulk_modulus_GPa": 23.1}, "ground_state": {"method": "r²SCAN+rVV10", "program": "dft", "energy_above_hull_meV_per_atom": 57, "band_gap_eV": 4.55, "magnetic_order": "none"}, "notes_on_the_results": {"notes": ["With 2% less and more volume (steps of 0.02 in ln V), and the shape and atoms relaxed, the pressure changes by +0.50 and −0.42 GPa, which is a bulk modulus of 23.1 GPa. Each 1% of volume changes a by 0.82%, b by 0.11% and c by 0.07%, and the angles too.", "The r²SCAN+rVV10 gap changes by −13 meV when squeezed and by +13 meV when stretched, so dE/d ln V is 0.63 eV and dE/dP is −27.2 meV per GPa.", "The least direct gap changes by −27 meV when squeezed and by +27 meV when stretched, so its dE/d ln V is 1.35 eV and its dE/dP is −58.5 meV per GPa.", "A slope of under 1 eV in the volume is within the method's error, so even its sign is unsure.", "The remaining notes are on the crystal's structure and ground state.", "The crystal lies 57 meV per atom above another structure of this formula, one from the Materials Project in space group P2_1/c too but with its atoms arranged differently."]}, "run_times": {"this_property": ["r²SCAN+rVV10 relaxation in a fixed cell, 9 runs (20 atoms, 120 k-points): from 16 s (1 step) to 52 s (5 steps) on 16 vCPUs (Intel Xeon), summing to 4.9 min.", "r²SCAN+rVV10 single point with band energies, 3 runs (20 atoms, 30 k-points, bands at 51 k-points): 6 to 22 s each on 16 vCPUs, summing to 49 s.", "Together these used 92 vCPU-minutes."]}}